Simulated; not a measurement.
{"formula": "PdS2", "space_group": "Pbca", "property": "the gap and the moments in a hybrid functional", "method": {"name": "a hybrid functional, starting from the crystal as relaxed in r²SCAN", "program": "dft", "settings": {"hybrid": "r2SCAN0"}, "run_in": "r²SCAN0", "as_run": ["The DFT code calculated the crystal as relaxed in r²SCAN, with no atom moved, in r²SCAN0, which has 25% exact exchange at every range, with the rest of exchange and correlation from r²SCAN."], "in_general": "Bands and any moments are made self-consistent in the hybrid from the ground state's magnetic order, with atoms held and without spin–orbit coupling. The less a crystal screens, the more exact exchange it needs. In our tests against 125 nonmagnetic solids' measured gaps, HSE06 was mostly nearer where PBE0 gave under 5 eV, which averaged 0.5 too wide. PBE0 was nearer above. Beyond 6.5 eV both fell short. The DFT code gives the levels and the moments, and our own scripts find the band edges among them."}, "notes": ["The DFT code calculated the crystal as relaxed in r²SCAN, with no atom moved, in r²SCAN0, which has 25% exact exchange at every range, with the rest of exchange and correlation from r²SCAN."], "values": {"band_gap_by_r²SCAN0_in_eV": 2.0}, "structure": {"cell": {"a": 5.48, "b": 5.568, "c": 7.89}, "sites": [["Pd", "4a", 0, 0, 0], ["S", "8c", 0.1048, 0.1106, 0.4213]], "relaxed_in": "r²SCAN", "starting_structure": "a measured one from the Crystallography Open Database"}, "notes_on_the_results": {"notes": ["Band gap (r²SCAN0): 2.00 eV, indirect, from Γ to a point near k = (0.4, 0.46, 0). The least direct gap is 2.81 eV, at a point near k = (0.27, 0.01, 0). r²SCAN's own gap is 0.37 eV, and its least direct gap is 1.20 eV. Here k is in the reciprocal axes of the conventional cell."]}, "run_times": {"this_calculation": ["r²SCAN0 single point (12 atoms, 64 k-points): 61 s on 16 vCPUs (AMD EPYC).", "r²SCAN0 single point with band energies (12 atoms, 64 k-points, bands at 5 k-points): 98 s on 16 vCPUs (AMD EPYC).", "Together these used 42 vCPU-minutes."]}}